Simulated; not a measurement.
{"formula": "Cu4HfS4", "space_group": "I-42m", "property": "lattice thermal conductivity", "of": {"temperature_K": 300}, "method": {"name": "the phonons' Boltzmann equation with three-phonon, four-phonon and isotope scattering, and wave-like tunnelling between branches, on forces from r²SCAN", "program": "The DFT code, phono3py 4.13 and FourPhonon 1.3, with our own scripts for the force constants", "known_error": "In our test of r²SCAN near 300 K on 7 crystals with such strongly damped phonons, it was typically a factor of 1.4 from the measured value, and mostly too low."}, "notes": ["The crystal is taken as perfectly ordered, and any mixing of its elements on one kind of site, as in a solid solution, would usually lower the conductivity, and greatly if their masses differ widely.", "The conductivity is a mean over directions, for the perfect lattice as it is at 0 K, whether or not that survives to this temperature.", "The force constants were fitted to the forces in 132 randomly displaced supercells, with Born charges found by perturbation theory with r²SCAN.", "The strongest bonds set the cubic forces' share, which says little of a loosely held atom.", "The carriers' medians are weighted by the heat that each mode carries, and that of the free path needn't be the product of the other two. These medians follow whichever modes still carry the heat, so more scattering can raise them.", "Branches are counted from the lowest at each wavevector.", "The phonons' mesh has 1,210 wavevectors, and a listed mode's share of the heat is that of all its equivalent wavevectors together. The modes nearest Γ also stand for the longer waves that the mesh misses, so their shares, and those of the lowest frequencies, depend on the mesh. The four-phonon rates are sampled at random, so the lifetime and share of a mode that is scattered mostly that way can be far off.", "Tunnelling between branches is in the conductivity, and is left out of the shares of the heat and of the medians.", "An element's sites are numbered in the order in which the structure lists them.", "Wavevectors q are in the reciprocal axes of the conventional cell.", "The values leave out spin–orbit coupling.", "The remaining notes are on the crystal's structure and ground state.", "r²SCAN puts Cu's and Ag's filled d levels too high, so such a compound's gap is typically 0.6 to 1.1 eV too narrow, and can close."], "caution": "Some of these results are doubtful; see the notes after them.", "values": {"conductivity_W_per_m_K": 1.3, "conductivity_by_axis_W_per_m_K": {"a": 1.5, "b": 1.5, "c": 1.1}, "isotopically_pure_conductivity_W_per_m_K": 1.3, "conductivity_in_100_nm_grains_W_per_m_K": 0.95, "conductivity_by_axis_within_one_100_nm_grain_W_per_m_K": {"a": 1.1, "b": 1.1, "c": 0.76}, "frequency_below_which_heat_is_carried_in_100_nm_grains_cm-1": {"50%": 41, "90%": 109}, "percent_of_heat_by_the_lowest_three_branches_in_100_nm_grains": 79, "lattice_thermal_diffusivity_mm2_per_s": 0.64, "isochoric_heat_capacity_MJ_per_m3_K": 2.1, "heat_carriers": {"median_free_path_nm": 36, "median_speed_km_per_s": 2.3, "median_lifetime_ps": 10.0, "percent_of_heat_capacity_that_carries_half_the_heat": 0.25}, "frequency_below_which_heat_is_carried_cm-1": {"50%": 34, "90%": 77}, "percent_of_heat_by_frequency_cm-1": {"0 to 20": 17, "20 to 40": 45, "40 to 60": 22, "60 to 80": 6, "80 to 100": 2, "100 to 120": 2, "120 to 140": 1, "over 140": 5}, "percent_of_heat_by_branch": {"1": 29, "2": 28, "3": 28, "4": 1, "5": 2, "6": 3, "7 to 27": 8}, "modes_that_carry_the_most_heat": [{"branch": 3, "at": "q = (1/11, 0, 0)", "equivalent_wavevectors": 4, "frequency_cm-1": 26, "speed_km_per_s": 4.6, "lifetime_ps": 37, "percent_of_heat": 9.6}, {"branch": 3, "at": "q = (1/11, 0, 1/5)", "equivalent_wavevectors": 8, "frequency_cm-1": 38, "speed_km_per_s": 4.3, "lifetime_ps": 12, "percent_of_heat": 4.9}, {"branch": 1, "at": "q = (1/11, 0, 0)", "equivalent_wavevectors": 4, "frequency_cm-1": 14, "speed_km_per_s": 2.4, "lifetime_ps": 62, "percent_of_heat": 4.5}, {"branch": 1, "at": "q = (1/11, 0, 1/5)", "equivalent_wavevectors": 8, "frequency_cm-1": 18, "speed_km_per_s": 2.1, "lifetime_ps": 37, "percent_of_heat": 3.8}, {"branch": 3, "at": "q = (0, 0, 1/5)", "equivalent_wavevectors": 2, "frequency_cm-1": 27, "speed_km_per_s": 4.2, "lifetime_ps": 29, "percent_of_heat": 3.7}, {"branch": 2, "at": "q = (1/11, 1/11, 0)", "equivalent_wavevectors": 4, "frequency_cm-1": 20, "speed_km_per_s": 2.5, "lifetime_ps": 54, "percent_of_heat": 3.6}, {"branch": 2, "at": "q = (1/11, 0, 1/5)", "equivalent_wavevectors": 8, "frequency_cm-1": 22, "speed_km_per_s": 2.6, "lifetime_ps": 22, "percent_of_heat": 3.4}, {"branch": 3, "at": "q = (1/11, 1/11, 1/5)", "equivalent_wavevectors": 8, "frequency_cm-1": 46, "speed_km_per_s": 4.2, "lifetime_ps": 8.5, "percent_of_heat": 3.0}], "heat_capacity_weighted_anharmonic_linewidth_percent_of_frequency": 6.2, "cubic_forces_at_classical_thermal_displacements_percent_of_harmonic": 20, "four_phonon_percent_of_heat_carrying_phonons_scattering": 16, "tunnelling_percent_of_conductivity": 12}, "structure": {"cell": {"a": 5.525, "c": 10.73}, "sites": [["Cu", "4c", 0, 0.5, 0], ["Cu", "4e", 0, 0, 0.2596], ["Hf", "2a", 0, 0, 0], ["S", "8i", 0.2501, 0.2501, 0.3724]], "relaxed_in": "r²SCAN", "starting_structure": "a calculated one from the Alexandria database"}, "ground_state": {"method": "r²SCAN", "program": "dft", "energy_above_hull_meV_per_atom": 57, "magnetic_order": "none"}, "notes_on_the_results": {"notes": ["The conductivity would be 19% higher without four-phonon scattering, and unchanged in the relaxation-time approximation.", "Our own correction for the longest sound waves, which phono3py's mesh samples poorly, gives 17% of the conductivity.", "The grains' walls are taken to scatter every phonon. The conductivity in grains includes 0.16 W/(m K) of tunnelling, which was calculated again with the walls' scattering added to the modes' widths. The values by axis within one grain include tunnelling.", "Tunnelling isn't calculated again for the mean values without four-phonon scattering and with one isotope of each element, but is held at 0.16 W/(m K).", "By the fitted force constants, the lowest optical mode at Γ is 64 cm⁻¹, moving the atoms mostly perpendicular to c, with 92% of its kinetic energy on Cu (60% on Cu2 and 32% on Cu1); and the lowest mode of the waves that double the cell, at q = (1/2, 1/2, 0), is 45 cm⁻¹, moving the atoms mostly perpendicular to c, with 79% of its kinetic energy on Cu (79% on Cu1) and 21% on S. A mode can be low because its atoms are heavy, so these shares needn't show which atom is held most loosely.", "At 300 K its phonons are strongly damped. Heat then also shifts their frequencies, which is left out, and can change the value by a third or more.", "A separate calculation of its harmonic spectrum, by frozen waves, found no imaginary mode at its own wavevectors."]}, "run_times": {"this_property": ["Drawing of randomly displaced supercells: 2 s on 4 vCPUs (AMD EPYC).", "r²SCAN single point, 102 runs: from 6 s (36 atoms, 12 k-points) to 25 s (45 atoms, 24 k-points) on 16 vCPUs, summing to 21 min.", "r²SCAN single point, 34 runs: from 12 s (27 atoms, 12 k-points) to 32 s (27 atoms, 18 k-points) on 4 vCPUs (AMD EPYC), summing to 14 min.", "r²SCAN DFPT permittivity and Born charges with their ground state (9 atoms, 5×5×5 k-mesh, further k-points of its own for the field's response): 16 s on 16 vCPUs (AMD EPYC).", "phono3py and FourPhonon, phonon Boltzmann transport with three-phonon scattering and randomly sampled four-phonon processes, after a fit of force constants to given forces (9 atoms, 1,210 three-phonon q-points): 4.4 min on 16 vCPUs (AMD EPYC).", "Together these used 7.7 vCPU-hours."]}}